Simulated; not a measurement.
{"formula": "CaNpO2Br", "space_group": "P2_1/m", "property": "band gap", "method": {"name": "HSE06, without phonons or spin–orbit coupling", "program": "dft", "known_error": "We have no test on such magnets, and in our tests on four magnetic dioxides of actinides HSE06 missed the measured gap by 0.3 eV on average."}, "notes": ["Whether the gap is direct is judged in the zone of the magnetic cell, which is twice as large as the crystal's primitive cell and folds its bands.", "Spin–orbit coupling, which is left out, splits a partly filled f shell, and may change this gap markedly.", "The remaining notes are on the crystal's structure and ground state.", "A partly filled 5f shell has several states in r²SCAN, and a calculation can end in one that is up to 0.1 eV per atom above the lowest, with another gap and another ranking of the magnetic orders.", "The ground state's moments on neptunium are the spins alone, without the orbital moments that spin–orbit coupling brings. The real moments on neptunium, and their order, may be quite different, or they may vanish.", "r²SCAN puts the filled 5f levels of neptunium too high and the empty ones too low, so the real gap may be much wider than r²SCAN's, as it was by 1.5 to 2 eV in our tests of three dioxides.", "r²SCAN can choose the wrong magnetic order, or give one to a crystal that really has none."], "values": {"band_gap_eV": 1.68, "gap_type": "direct", "least_direct_gap_eV": 1.68, "band_gap_with_spin_orbit_eV": null}, "structure": {"cell": {"a": 6.731, "b": 4.162, "c": 7.9, "beta": 103.02}, "sites": [["Ca", "2e", 0.1456, 0.25, 0.4053], ["Np", "2e", 0.1704, 0.25, 0.9014], ["O", "2e", 0.9788, 0.25, 0.1108], ["O", "2e", 0.9936, 0.25, 0.6346], ["Br", "2e", 0.5321, 0.25, 0.2573]], "relaxed_in": "r²SCAN", "starting_structure": "a calculated one from the Open Quantum Materials Database"}, "ground_state": {"method": "r²SCAN", "program": "dft", "energy_above_hull_meV_per_atom": 26, "band_gap_eV": 0.71, "band_gap_with_spin_orbit_eV": 0.53, "magnetic_order": "antiferromagnetic"}, "notes_on_the_results": {"notes": ["HSE06 with spin–orbit coupling isn't set up here for magnets. The change that the coupling makes in r²SCAN would leave a gap of 1.50 eV, but what it does to this partly filled shell there needn't hold in HSE06."]}, "run_times": {"this_property": ["HSE06 single point with band energies, 2 runs (20 atoms, 18 k-points, bands at 7 k-points, spin-polarised): 10 to 15 min each on 16 vCPUs (Intel Xeon).", "PBEsol+U single point, 2 runs (20 atoms, 8 k-points, spin-polarised): 22 s to 2.4 min each on 4 vCPUs (Intel Xeon).", "PBEsol+U search for the lowest filling of the orbitals (20 atoms, 8 k-points, spin-polarised, light settings): 36 s on 4 vCPUs (Intel Xeon).", "Together these used 7.1 vCPU-hours."]}}